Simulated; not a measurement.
{"formula": "Sc2IrIn8", "space_group": "P4/mmm", "property": "plasma frequency and Fermi velocity", "method": {"name": "r²SCAN", "program": "The DFT code and BoltzTraP2 26.3.1", "known_error": "In our tests on 28 metals, its plasma frequencies missed the measured ones by 13% in the median and were mostly too high, most of all in the magnets Fe and FeSn, at 1.7 and 2.6 times the measured."}, "notes": ["BoltzTraP2 interpolated the bands from 550 irreducible k-points. The sums over the Fermi surface are at 300 K, without spin–orbit coupling. The plasma frequency is Drude's, unscreened. All electrons are taken to have one mean free path λ, which isn't calculated. Correlations that make electrons heavier are left out."], "structure": {"cell": {"a": 4.553, "c": 11.797}, "sites": [["Sc", "2g", 0, 0, 0.311], ["Ir", "1a", 0, 0, 0], ["In", "2e", 0, 0.5, 0.5], ["In", "2h", 0.5, 0.5, 0.31], ["In", "4i", 0, 0.5, 0.1279]], "relaxed_in": "r²SCAN", "starting_structure": "a calculated one from the Alexandria database"}, "values": {"plasma_frequency_eV": 4.54, "rms_fermi_velocity_1e5_m_per_s": 7.0, "resistivity_times_mean_free_path_1e-16_ohm_m2": 17.6, "lowest_plasma_frequency_eV": 3.59, "highest_plasma_frequency_eV": 4.94, "resistivity_times_mean_free_path_along_best_axis_1e-16_ohm_m2": 15.3, "resistivity_times_mean_free_path_along_worst_axis_1e-16_ohm_m2": 24.9}, "ground_state": {"method": "r²SCAN", "program": "dft", "energy_above_hull_meV_per_atom": 0, "magnetic_order": "none"}, "notes_on_the_results": {"notes": ["The plasma frequency is 4.94 eV in the ab plane and 3.59 along c, with a root mean square of 4.54. On their own k-mesh, these sums have 0.36 states per eV and atom at the Fermi level.", "The resistivity times λ is 15.3 × 10⁻¹⁶ Ω m² in the ab plane and 24.9 along c, with a harmonic mean of 17.6."]}, "run_times": {"this_property": ["r²SCAN single point with band energies (11 atoms, 196 k-points, bands at 40 k-points): 23 s on 4 vCPUs (AMD EPYC).", "r²SCAN single point with band energies, 6 runs (11 atoms, 196 k-points): from 10 s (bands at 93 k-points) to 30 s (bands at 320 k-points) on 16 vCPUs, summing to 1.9 min.", "BoltzTraP2, band interpolation and Boltzmann transport, 4 runs (11 atoms, 6 bands): from 6 s (40 irreducible k-points) to 8 s (93 irreducible k-points) on 4 vCPUs (AMD EPYC), summing to 28 s.", "Together these used 35 vCPU-minutes."]}}